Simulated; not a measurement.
{"formula": "HfTaNb3", "space_group": "Cmcm", "property": "optical response and colour of a metal", "method": {"name": "r²SCAN", "program": "dft", "known_error": "In our tests on 21 metals, its reflectance near 633 nm missed the measured one by 4 percentage points in the median, but by 19 to 28 in copper, TiN and AuAl₂, and in an earlier test by 38 in VN."}, "notes": ["The spectrum is that of independent particles, without local fields or spin–orbit coupling. The free electrons' damping isn't calculated, but taken as 0.1 eV. The transitions between bands are smeared by 0.1 eV, and their lifetimes, which would smooth peaks and dips, are left out.", "A reflectance is a flat surface's at normal incidence, and the colour is that of its mirror reflection in daylight. They and ε are means over polarisations. The film is free-standing and has that mean ε, and the sunlight is AM1.5G. The sphere is far smaller than the wavelength, and a value for a range is a mean over photon energy. The dip is the lowest clear local minimum from 390 to 750 nm, and its place is only rough.", "The lowest plasmon is taken as the first energy at which ε₁ rises through zero with an ε₂ under 2, or under 5 if that zero is sharp. The strongest peak of energy loss can lie far higher. Over 8 eV ε₁ often grazes zero, so the plasmon can be many eV wide, and another zero could have counted. Its energy hasn't been tested against measurement."], "structure": {"cell": {"a": 4.698, "b": 16.889, "c": 4.736}, "sites": [["Hf", "4c", 0, 0.0539, 0.25], ["Ta", "4c", 0, 0.2484, 0.25], ["Nb", "4c", 0, 0.4445, 0.25], ["Nb", "4c", 0, 0.655, 0.25], ["Nb", "4c", 0, 0.8467, 0.25]], "relaxed_in": "r²SCAN", "starting_structure": "a calculated one from the Alexandria database"}, "values": {"unscreened_plasma_energy_of_free_electrons_eV": 6.18, "least_unscreened_plasma_energy_over_polarisations_eV": 4.86, "polarisation_of_plasmon_and_onset": "along a", "lowest_plasmon_eV": 13.2, "interband_onset_eV": null, "reflectance_percent": {"450 nm": 48, "550 nm": 44, "633 nm": 59, "650 nm": 64}, "permittivity_at_633_nm": {"ε1": -6.3, "ε2": 9.4}, "dip_in_reflectance": {"wavelength_nm": 530, "reflectance_percent": 43}, "interband_ε2": {"0.5 eV": 125, "0.75 eV": 49, "1 eV": 26, "1.25 eV": 19, "1.5 eV": 14, "2 eV": 9.1, "3 eV": 16, "5 eV": 17}, "plasmonic_quality_−ε1/ε2_at_633_nm": 0.67, "colour_CIELAB": {"L*": 74, "a*": 10, "b*": -1, "C*": 10}, "sunlight_absorbed_by_an_opaque_piece_percent": 31, "daylight_through_a_10_nm_film_percent": 37, "width_of_hyperbolic_range_eV": 0.0, "absorption_of_a_small_sphere_in_water_um2_per_um3": {"400 to 700 nm": 17, "700 to 1350 nm": 3.2}, "mean_interband_ε2_from_800_to_2500_nm": 38}, "ground_state": {"method": "r²SCAN", "program": "dft", "energy_above_hull_meV_per_atom": 63, "magnetic_order": "none"}, "notes_on_the_results": {"notes": ["The free electrons' plasma energy is 6.18 eV (6.8 along a, 4.9 along b and 6.7 along c). The plasmon is given for light polarised along a, where the crystal conducts best. That polarisation's ε₁ first rises through zero at 2.22 eV, but with an ε₂ of 11 that is too damped to count as a plasmon. The lowest zero that is sharp, or has little loss, is the plasmon at 13.20 eV.", "Up to 8 eV, the mean ε₂ of the transitions between bands has local peaks of 16 at 3.0 eV and 19 at 4.7 eV. For light polarised along a, the ε₂ of the transitions between bands is already over 1 at 0.3 eV, the lowest energy that is looked at, so no onset is given. A clear window, in which it stays under 1 just above the plasmon, is looked for only where the plasmon lies under 5 eV.", "At 633 nm, depending on the polarisation, it reflects 57% along a, 62% along b and 58% along c, a contrast of 5 points.", "Between 0.5 and 5 eV, a small sphere of it in water absorbs with its most prominent peak at 2.05 eV, where its cross-section for each volume is 22 μm² per μm³ and ε is −4.2 + 9.1i for the polarisation that absorbs most. By 5 eV that cross-section has risen further, to 32. The sphere's plasmon needs ε₁ near −3.5 and a small ε₂.", "From 3.59 eV to 3.93 eV, ε₁ is negative for one polarisation and positive for another, and that is the widest of several such stretches. But to count as hyperbolic it has to be larger in size than ε₂ in both, and no such range is 0.05 eV wide. Within that stretch it comes nearest at 3.70 eV, where ε is −0.34 + 14i along a, 0.33 + 13i along b and −0.20 + 14i along c."]}, "run_times": {"this_property": ["r²SCAN single point with independent-particle optics (10 atoms, 336 k-points, 168-point k-mesh for the optics, 187 bands, k·p interpolation between the k-points): 4.0 min on 4 vCPUs (Intel Xeon)."]}}